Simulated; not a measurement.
{"formula": "YTi", "space_group": "Pbcm", "property": "Bader charges", "method": {"name": "r²SCAN, with Bader's analysis of the density", "program": "our DFT code", "known_error": "In our tests on over 100 crystals, our DFT code's and VASP's mean charges of an element differed by 0.01 e in the median, and by about 0.3 e at most, in perchlorates, where our DFT code's match a calculation with all the electrons."}, "notes": ["A Bader charge is not an oxidation state: in a salt it's usually smaller, and in an alloy it also counts how the atoms share the space.", "Our own script averages the atoms' charges, and gives any maximum of the density on a bond between two like atoms of a non-metal or metalloid to those atoms.", "Electrons between the atoms, as in an electride, count as an atom's unless the density has a maximum there.", "The remaining notes are on the crystal's structure and ground state.", "r²SCAN can give a metal moments that are too large, or that the real one lacks, and can choose the wrong order."], "structure": {"cell": {"a": 8.022, "b": 5.122, "c": 5.003}, "sites": [["Y", "4d", 0.1775, 0.0127, 0.25], ["Ti", "4d", 0.4264, 0.5649, 0.25]], "relaxed_in": "r²SCAN", "starting_structure": "a calculated one from the Open Quantum Materials Database"}, "values": {"mean_charges_e": {"Y": 0.89, "Ti": -0.89}, "mean_basin_volumes_Å3": {"Y": 24.2, "Ti": 27.2}}, "ground_state": {"method": "r²SCAN", "program": "our DFT code", "energy_above_hull_meV_per_atom": 94, "magnetic_order": "antiferromagnetic"}, "run_times": {"this_property": ["Our DFT code, r²SCAN single point with Bader charges (8 atoms, 400 k-points, spin-polarised): 57 s on 16 vCPUs (AMD EPYC)."]}}